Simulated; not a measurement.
{"formula": "PbZnVO4(OH)", "space_group": "Pnma", "property": "infrared spectrum", "method": {"name": "r²SCAN, from the harmonic vibrations at Γ and the Born charges", "program": "dft", "known_error": "In our tests of r²SCAN on 200 measured infrared and Raman lines of 41 crystals, half of the frequencies were within 1.6% and nine in ten within 7%, soft ones worst, but no intensity was compared with a measurement."}, "notes": ["By symmetry, the optical modes are 15Ag + 9B1g + 15B2g + 9B3g, seen in Raman spectra alone; 17B1u + 11B2u + 17B3u, seen in infrared spectra alone; and 12Au, seen in neither.", "Only a few kinds of bond are examined in naming a mode's motion, so it may also stretch others.", "The lines are at their harmonic, transverse frequencies, and a negative one is imaginary. Stability away from Γ wasn't calculated. Intensities are areas, averaged over directions and for a mole of the formula as it's written. A relative one has the largest as 100, and is null where symmetry forbids the line. Brackets give the direction of the field that is absorbed. Only the main shares of the kinetic energy are given.", "Harmonic stretches of bonds to H lie several per cent above the real ones.", "The values leave out spin–orbit coupling.", "The remaining notes are on the crystal's structure and ground state.", "In our tests on thirteen oxides of pentavalent V, the gap in r²SCAN was from 13% narrower than the measured one to 30% wider, and more often wider."], "caution": "Some of these results are doubtful; see the notes after them.", "values": {"infrared_active_lines": 45, "strongest_line_cm-1": null, "as_calculated_for_the_unstable_structure": {"strongest_line_cm-1": 704, "its_intensity_km_per_mol": 1814, "total_intensity_km_per_mol": 8543, "highest_polar_longitudinal_frequency_cm-1": 3428, "lines": [{"frequency_cm-1": -32, "symmetry": "Au", "relative_intensity": null, "raman_active": false, "kinetic_energy": "Pb 50%, O 37%"}, {"frequency_cm-1": 38, "symmetry": "B3g", "relative_intensity": null, "raman_active": true, "kinetic_energy": "Pb 89%"}, {"frequency_cm-1": 49, "symmetry": "B1g", "relative_intensity": null, "raman_active": true, "kinetic_energy": "Pb 92%"}, {"frequency_cm-1": 58, "symmetry": "Ag", "relative_intensity": null, "raman_active": true, "kinetic_energy": "Pb 93%"}, {"frequency_cm-1": 61, "symmetry": "B1u (∥ c)", "relative_intensity": 0, "raman_active": false, "kinetic_energy": "Pb 72%, Zn 20%"}, {"frequency_cm-1": 61, "symmetry": "B2u (∥ b)", "relative_intensity": 2, "raman_active": false, "kinetic_energy": "Zn 47%, Pb 34%"}, {"frequency_cm-1": 67, "symmetry": "B3u (∥ a)", "relative_intensity": 0, "raman_active": false, "kinetic_energy": "Pb 86%"}, {"frequency_cm-1": 69, "symmetry": "Ag", "relative_intensity": null, "raman_active": true, "kinetic_energy": "Pb 83%"}, {"frequency_cm-1": 79, "symmetry": "B2g", "relative_intensity": null, "raman_active": true, "kinetic_energy": "Pb 98%"}, {"frequency_cm-1": 82, "symmetry": "Au", "relative_intensity": null, "raman_active": false, "kinetic_energy": "Pb 47%, O 32%, Zn 20%"}, {"frequency_cm-1": 84, "symmetry": "B3u (∥ a)", "relative_intensity": 6, "raman_active": false, "kinetic_energy": "Pb 48%, O 22%, V 15%"}, {"frequency_cm-1": 87, "symmetry": "Au", "relative_intensity": null, "raman_active": false, "kinetic_energy": "Zn 73%, O 24%"}, {"frequency_cm-1": 94, "symmetry": "B2u (∥ b)", "relative_intensity": 2, "raman_active": false, "kinetic_energy": "Zn 92%"}, {"frequency_cm-1": 94, "symmetry": "B2g", "relative_intensity": null, "raman_active": true, "kinetic_energy": "Pb 96%"}, {"frequency_cm-1": 106, "symmetry": "Au", "relative_intensity": null, "raman_active": false, "kinetic_energy": "Zn 95%"}, {"frequency_cm-1": 107, "symmetry": "B1u (∥ c)", "relative_intensity": 3, "raman_active": false, "kinetic_energy": "Pb 41%, Zn 33%, O 15%"}, {"frequency_cm-1": 111, "symmetry": "Ag", "relative_intensity": null, "raman_active": true, "kinetic_energy": "O 44%, V 36%, Pb 20%"}, {"frequency_cm-1": 120, "symmetry": "B1u (∥ c)", "relative_intensity": 2, "raman_active": false, "kinetic_energy": "O 36%, Zn 35%"}, {"frequency_cm-1": 121, "symmetry": "Au", "relative_intensity": null, "raman_active": false, "kinetic_energy": "Zn 72%, O 28%"}, {"frequency_cm-1": 121, "symmetry": "B2u (∥ b)", "relative_intensity": 0, "raman_active": false, "kinetic_energy": "Zn 52%, O 40%"}, {"frequency_cm-1": 122, "symmetry": "B1g", "relative_intensity": null, "raman_active": true, "kinetic_energy": "O 61%, V 33%"}, {"frequency_cm-1": 126, "symmetry": "B3g", "relative_intensity": null, "raman_active": true, "kinetic_energy": "O 82%"}, {"frequency_cm-1": 129, "symmetry": "B2u (∥ b)", "relative_intensity": 12, "raman_active": false, "kinetic_energy": "Zn 55%, O 28%"}, {"frequency_cm-1": 131, "symmetry": "B3u (∥ a)", "relative_intensity": 9, "raman_active": false, "kinetic_energy": "Zn 44%, O 29%, V 26%"}, {"frequency_cm-1": 145, "symmetry": "Ag", "relative_intensity": null, "raman_active": true, "kinetic_energy": "O 53%, V 46%"}, {"frequency_cm-1": 151, "symmetry": "B3u (∥ a)", "relative_intensity": 0, "raman_active": false, "kinetic_energy": "Zn 62%, O 23%"}, {"frequency_cm-1": 151, "symmetry": "B2g", "relative_intensity": null, "raman_active": true, "kinetic_energy": "O 68%, V 31%"}, {"frequency_cm-1": 156, "symmetry": "B1u (∥ c)", "relative_intensity": 24, "raman_active": false, "kinetic_energy": "Zn 51%, O 29%"}, {"frequency_cm-1": 160, "symmetry": "B2g", "relative_intensity": null, "raman_active": true, "kinetic_energy": "O 55%, V 43%"}, {"frequency_cm-1": 160, "symmetry": "B3g", "relative_intensity": null, "raman_active": true, "kinetic_energy": "O 69%, V 30%"}, {"frequency_cm-1": 170, "symmetry": "B1u (∥ c)", "relative_intensity": 0, "raman_active": false, "kinetic_energy": "O 43%, Zn 36%, V 18%"}, {"frequency_cm-1": 177, "symmetry": "Au", "relative_intensity": null, "raman_active": false, "kinetic_energy": "O 62%, V 36%"}, {"frequency_cm-1": 178, "symmetry": "B3u (∥ a)", "relative_intensity": 5, "raman_active": false, "kinetic_energy": "O 42%, Zn 40%"}, {"frequency_cm-1": 194, "symmetry": "Ag", "relative_intensity": null, "raman_active": true, "kinetic_energy": "O 98%"}, {"frequency_cm-1": 194, "symmetry": "B1g", "relative_intensity": null, "raman_active": true, "kinetic_energy": "O 96%"}, {"frequency_cm-1": 199, "symmetry": "B2g", "relative_intensity": null, "raman_active": true, "kinetic_energy": "O 77%, V 20%"}, {"frequency_cm-1": 199, "symmetry": "B3u (∥ a)", "relative_intensity": 0, "raman_active": false, "kinetic_energy": "Zn 56%, O 42%"}, {"frequency_cm-1": 199, "symmetry": "B1u (∥ c)", "relative_intensity": 1, "raman_active": false, "kinetic_energy": "O 66%, V 18%"}, {"frequency_cm-1": 200, "symmetry": "B2u (∥ b)", "relative_intensity": 6, "raman_active": false, "kinetic_energy": "O 79%"}, {"frequency_cm-1": 214, "symmetry": "B1u (∥ c)", "relative_intensity": 0, "raman_active": false, "kinetic_energy": "Zn 61%, O 23%"}, {"frequency_cm-1": 221, "symmetry": "B3g", "relative_intensity": null, "raman_active": true, "kinetic_energy": "O 98%"}, {"frequency_cm-1": 224, "symmetry": "B3u (∥ a)", "relative_intensity": 0, "raman_active": false, "kinetic_energy": "O 58%, Zn 26%"}, {"frequency_cm-1": 229, "symmetry": "B1g", "relative_intensity": null, "raman_active": true, "kinetic_energy": "O 99%"}, {"frequency_cm-1": 246, "symmetry": "Au", "relative_intensity": null, "raman_active": false, "kinetic_energy": "O 93%"}, {"frequency_cm-1": 259, "symmetry": "B2u (∥ b)", "relative_intensity": 0, "raman_active": false, "kinetic_energy": "O 93%"}, {"frequency_cm-1": 298, "symmetry": "B3g", "relative_intensity": null, "raman_active": true, "kinetic_energy": "O 96%"}, {"frequency_cm-1": 303, "symmetry": "Ag", "relative_intensity": null, "raman_active": true, "kinetic_energy": "O 93%"}, {"frequency_cm-1": 310, "symmetry": "B2g", "relative_intensity": null, "raman_active": true, "kinetic_energy": "O 85%"}, {"frequency_cm-1": 317, "symmetry": "B1u (∥ c)", "relative_intensity": 1, "raman_active": false, "kinetic_energy": "O 84%"}, {"frequency_cm-1": 322, "symmetry": "Ag", "relative_intensity": null, "raman_active": true, "kinetic_energy": "O 90%"}, {"frequency_cm-1": 323, "symmetry": "B3u (∥ a)", "relative_intensity": 0, "raman_active": false, "kinetic_energy": "O 83%"}, {"frequency_cm-1": 332, "symmetry": "B1u (∥ c)", "relative_intensity": 1, "raman_active": false, "kinetic_energy": "O 92%"}, {"frequency_cm-1": 334, "symmetry": "B3u (∥ a)", "relative_intensity": 6, "raman_active": false, "kinetic_energy": "O 81%, V 16%"}, {"frequency_cm-1": 334, "symmetry": "B1g", "relative_intensity": null, "raman_active": true, "kinetic_energy": "O 98%"}, {"frequency_cm-1": 338, "symmetry": "B2u (∥ b)", "relative_intensity": 3, "raman_active": false, "kinetic_energy": "O 99%"}, {"frequency_cm-1": 341, "symmetry": "Au", "relative_intensity": null, "raman_active": false, "kinetic_energy": "O 91%"}, {"frequency_cm-1": 346, "symmetry": "Ag", "relative_intensity": null, "raman_active": true, "kinetic_energy": "O 93%"}, {"frequency_cm-1": 348, "symmetry": "B3g", "relative_intensity": null, "raman_active": true, "kinetic_energy": "O 88%"}, {"frequency_cm-1": 353, "symmetry": "B2g", "relative_intensity": null, "raman_active": true, "kinetic_energy": "O 95%"}, {"frequency_cm-1": 359, "symmetry": "B3u (∥ a)", "relative_intensity": 2, "raman_active": false, "kinetic_energy": "O 93%"}, {"frequency_cm-1": 362, "symmetry": "Au", "relative_intensity": null, "raman_active": false, "kinetic_energy": "O 86%"}, {"frequency_cm-1": 363, "symmetry": "B2g", "relative_intensity": null, "raman_active": true, "kinetic_energy": "O 91%"}, {"frequency_cm-1": 366, "symmetry": "B1g", "relative_intensity": null, "raman_active": true, "kinetic_energy": "O 85%"}, {"frequency_cm-1": 368, "symmetry": "B2u (∥ b)", "relative_intensity": 0, "raman_active": false, "kinetic_energy": "O 80%, V 17%"}, {"frequency_cm-1": 373, "symmetry": "B1u (∥ c)", "relative_intensity": 4, "raman_active": false, "kinetic_energy": "O 84%"}, {"frequency_cm-1": 383, "symmetry": "B2g", "relative_intensity": null, "raman_active": true, "kinetic_energy": "O 96%"}, {"frequency_cm-1": 390, "symmetry": "Ag", "relative_intensity": null, "raman_active": true, "kinetic_energy": "O 85%"}, {"frequency_cm-1": 401, "symmetry": "B1u (∥ c)", "relative_intensity": 1, "raman_active": false, "kinetic_energy": "O 94%"}, {"frequency_cm-1": 406, "symmetry": "B2g", "relative_intensity": null, "raman_active": true, "kinetic_energy": "O 84%", "motion": "shifts OH groups"}, {"frequency_cm-1": 412, "symmetry": "B3u (∥ a)", "relative_intensity": 0, "raman_active": false, "kinetic_energy": "O 86%"}, {"frequency_cm-1": 424, "symmetry": "B1g", "relative_intensity": null, "raman_active": true, "kinetic_energy": "O 92%", "motion": "shifts OH groups"}, {"frequency_cm-1": 438, "symmetry": "Ag", "relative_intensity": null, "raman_active": true, "kinetic_energy": "O 88%"}, {"frequency_cm-1": 459, "symmetry": "B3g", "relative_intensity": null, "raman_active": true, "kinetic_energy": "O 91%"}, {"frequency_cm-1": 464, "symmetry": "B2u (∥ b)", "relative_intensity": 6, "raman_active": false, "kinetic_energy": "O 79%, Zn 17%", "motion": "shifts OH groups"}, {"frequency_cm-1": 465, "symmetry": "Au", "relative_intensity": null, "raman_active": false, "kinetic_energy": "O 80%, Zn 17%", "motion": "shifts OH groups"}, {"frequency_cm-1": 471, "symmetry": "B1u (∥ c)", "relative_intensity": 2, "raman_active": false, "kinetic_energy": "O 70%, Zn 26%", "motion": "shifts OH groups"}, {"frequency_cm-1": 472, "symmetry": "B3u (∥ a)", "relative_intensity": 4, "raman_active": false, "kinetic_energy": "O 69%, Zn 27%", "motion": "shifts OH groups"}, {"frequency_cm-1": 704, "symmetry": "B2u (∥ b)", "relative_intensity": 100, "raman_active": false, "kinetic_energy": "O 58%, V 41%", "motion": "stretches V–O"}, {"frequency_cm-1": 714, "symmetry": "B1g", "relative_intensity": null, "raman_active": true, "kinetic_energy": "O 60%, V 39%", "motion": "stretches V–O"}, {"frequency_cm-1": 717, "symmetry": "Ag", "relative_intensity": null, "raman_active": true, "kinetic_energy": "O 63%, V 37%", "motion": "stretches V–O"}, {"frequency_cm-1": 719, "symmetry": "Au", "relative_intensity": null, "raman_active": false, "kinetic_energy": "O 60%, V 38%", "motion": "stretches V–O"}, {"frequency_cm-1": 732, "symmetry": "B3g", "relative_intensity": null, "raman_active": true, "kinetic_energy": "O 63%, V 37%", "motion": "stretches V–O"}, {"frequency_cm-1": 734, "symmetry": "B1u (∥ c)", "relative_intensity": 65, "raman_active": false, "kinetic_energy": "O 62%, V 37%", "motion": "stretches V–O"}, {"frequency_cm-1": 753, "symmetry": "B3u (∥ a)", "relative_intensity": 38, "raman_active": false, "kinetic_energy": "O 72%, V 26%", "motion": "stretches V–O"}, {"frequency_cm-1": 778, "symmetry": "B1u (∥ c)", "relative_intensity": 0, "raman_active": false, "kinetic_energy": "O 82%, V 17%", "motion": "stretches V–O"}, {"frequency_cm-1": 781, "symmetry": "B2g", "relative_intensity": null, "raman_active": true, "kinetic_energy": "O 86%", "motion": "stretches V–O"}, {"frequency_cm-1": 784, "symmetry": "B3u (∥ a)", "relative_intensity": 2, "raman_active": false, "kinetic_energy": "O 78%, V 20%", "motion": "stretches V–O"}, {"frequency_cm-1": 786, "symmetry": "Ag", "relative_intensity": null, "raman_active": true, "kinetic_energy": "O 85%", "motion": "stretches V–O"}, {"frequency_cm-1": 807, "symmetry": "B2g", "relative_intensity": null, "raman_active": true, "kinetic_energy": "O 71%, V 29%", "motion": "stretches V–O"}, {"frequency_cm-1": 870, "symmetry": "Ag", "relative_intensity": null, "raman_active": true, "kinetic_energy": "O 83%, V 17%", "motion": "stretches V–O"}, {"frequency_cm-1": 871, "symmetry": "B3u (∥ a)", "relative_intensity": 19, "raman_active": false, "kinetic_energy": "O 80%", "motion": "stretches V–O"}, {"frequency_cm-1": 886, "symmetry": "B1u (∥ c)", "relative_intensity": 15, "raman_active": false, "kinetic_energy": "O 76%, V 17%", "motion": "stretches V–O"}, {"frequency_cm-1": 893, "symmetry": "B2g", "relative_intensity": null, "raman_active": true, "kinetic_energy": "O 67%, V 22%", "motion": "stretches V–O"}, {"frequency_cm-1": 921, "symmetry": "Ag", "relative_intensity": null, "raman_active": true, "kinetic_energy": "H 93%", "motion": "turns OH groups"}, {"frequency_cm-1": 931, "symmetry": "B1u (∥ c)", "relative_intensity": 2, "raman_active": false, "kinetic_energy": "H 85%", "motion": "turns OH groups"}, {"frequency_cm-1": 932, "symmetry": "B2g", "relative_intensity": null, "raman_active": true, "kinetic_energy": "H 83%", "motion": "turns OH groups"}, {"frequency_cm-1": 944, "symmetry": "B3u (∥ a)", "relative_intensity": 0, "raman_active": false, "kinetic_energy": "H 85%", "motion": "turns OH groups"}, {"frequency_cm-1": 955, "symmetry": "B3g", "relative_intensity": null, "raman_active": true, "kinetic_energy": "H 95%", "motion": "turns OH groups"}, {"frequency_cm-1": 958, "symmetry": "B1g", "relative_intensity": null, "raman_active": true, "kinetic_energy": "H 95%", "motion": "turns OH groups"}, {"frequency_cm-1": 959, "symmetry": "B2u (∥ b)", "relative_intensity": 11, "raman_active": false, "kinetic_energy": "H 95%", "motion": "turns OH groups"}, {"frequency_cm-1": 965, "symmetry": "Au", "relative_intensity": null, "raman_active": false, "kinetic_energy": "H 92%", "motion": "turns OH groups"}, {"frequency_cm-1": 3400, "symmetry": "Ag", "relative_intensity": null, "raman_active": true, "kinetic_energy": "H 94%", "motion": "stretches O–H"}, {"frequency_cm-1": 3402, "symmetry": "B1u (∥ c)", "relative_intensity": 33, "raman_active": false, "kinetic_energy": "H 94%", "motion": "stretches O–H"}, {"frequency_cm-1": 3405, "symmetry": "B3u (∥ a)", "relative_intensity": 80, "raman_active": false, "kinetic_energy": "H 94%", "motion": "stretches O–H"}, {"frequency_cm-1": 3405, "symmetry": "B2g", "relative_intensity": null, "raman_active": true, "kinetic_energy": "H 94%", "motion": "stretches O–H"}]}}, "structure": {"cell": {"a": 7.584, "b": 6.064, "c": 9.406}, "sites": [["Pb", "4c", 0.1295, 0.25, 0.3257], ["Zn", "4a", 0, 0, 0], ["V", "4c", 0.1344, 0.25, 0.6895], ["O", "4c", 0.1457, 0.25, 0.0681], ["O", "4c", 0.3127, 0.25, 0.5733], ["O", "4c", 0.4562, 0.25, 0.9146], ["O", "8d", 0.1261, 0.0114, 0.7925], ["H", "4c", 0.2584, 0.25, 0.0169]], "relaxed_in": "r²SCAN", "starting_structure": "a calculated one from the Materials Project"}, "ground_state": {"method": "r²SCAN", "program": "dft", "energy_above_hull_meV_per_atom": 0, "magnetic_order": "none"}, "notes_on_the_results": {"notes": ["The second strongest line, at 3405 cm⁻¹, is 80% as strong as the strongest, so a small error could make them change places. No line or strength counts as a value, since the structure is unstable.", "The Born charges, as means over directions and each element's atoms, are 3.47 for Pb, 2.59 for Zn, 3.72 for V, −2.09 for O and 0.67 for H. A line's dipole needn't follow from the mean Born charges, since their principal values run from −4.30 to −0.86 for O and from 0.29 to 1.39 for H.", "An imaginary frequency means that in r²SCAN the crystal would distort along that vibration. Moving the atoms along the vibration at 32i cm⁻¹ would lower the space group to P2_12_12_1."]}, "run_times": {"this_property": ["r²SCAN DFPT Γ-point phonons, permittivity and Born charges with their ground state (36 atoms, 24 k-points, further k-points of its own for the field's response): 99 s on 16 vCPUs (AMD EPYC)."]}}